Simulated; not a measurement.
{"formula": "CaCuO2", "space_group": "P4/mmm", "property": "barrier to an ion's migration", "of": {"ion": "Ca", "charge": 2, "mechanism": "vacancy", "path": "the easiest"}, "method": {"name": "HSE06 in a supercell, on paths from nudged elastic bands in the learned potential PET-OMat", "program": "The DFT code, with UPET 0.3.1 and ASE 3.30 for the paths", "known_error": "In our tests on 21 barriers of charged defects in insulators, nearly all of them vacancies, HSE06 missed the measured one by 0.16 eV on average and was too low in 17, where r²SCAN missed by 0.13 eV; none of those tests was on a magnet."}, "notes": ["The barrier is the least energy, above the lowest form of one isolated vacancy, at which the hops that were found join into an endless path. The energy to make the vacancy, its binding to other defects, and zero-point motion are left out.", "The supercell has 64 atoms and repeats every 9.9 Å, with the crystal's lattice held. The vacancy is made by removing Ca²⁺, against a uniform background charge, so no polaron goes with it. The lattice is r²SCAN's, and HSE06's own could give another barrier. The potential has no notion of charge, so its own energies may be those of another charge.", "The potential's own figures and the size corrections come from structures that the learned potential PET-OMat relaxed and DFT didn't. The potential was trained on PBE, and has no notion of charge.", "Each energy has its own size correction, for the strain between the defect and its periodic copies, which the potential finds in a cell of 256 atoms. By a sum over point charges, the charge's interaction with its copies makes the barrier too high by about 0.7 eV divided by the static permittivity, which wasn't calculated.", "HSE06 samples the supercell's whole zone with a mesh of 8 k-points.", "The search follows a limited number of forms and hops, and can miss a lower path.", "Fixed settings of the search for hops, unless a run says otherwise: BFGS relaxes the defect's forms to 0.015 eV/Å or for 150 steps, whichever comes first. Each hop is first relaxed halfway along, in up to 5 of the roomiest ways past the atoms in between. Only hops that may bear on a barrier, and a few more, get a band, by one of those ways. Another way gets one only if its middle lies below that band's top, so a lower way can be missed. A band starts with 5 to 9 images between its ends, and has springs of 1 eV/Å² and the improved tangent. FIRE moves it to 0.3 eV/Å or for 25 steps, and then, with its top image climbing and looser limits for the others, to 0.04 eV/Å or for 80 steps. A band that passes a resting place is split there. A top image that hasn't settled is then moved on its own, by BFGS. A hop is given up if its ends relax to other places, if over 0.12 eV/Å is left on its top image, or if an atom jumps over 2.2 Å between images. In a larger cell BFGS relaxes each form and saddle to 0.01 eV/Å or for 110 steps, with a saddle kept from moving along its band. Any band still running 120 minutes into the search is stopped, and so is any relaxation at 180 minutes.", "Fixed settings of DFT's correction of a hop: it takes up to 10 quasi-Newton steps, which start from the potential's force constants and move no atom over 0.2 Å. They end once the next is predicted to change the energy by under 0.02 eV, or 0.06 after the last that is allowed, and that change is added. A saddle whose first forces reach 0.15 eV/Å (rms) is also tested by a step off it, if any step is left. HSE06 takes its own such steps after the semilocal functional's, from that one's geometry and force constants wherever it has settled the cell.", "The remaining notes are on the crystal's structure and ground state.", "A non-collinear magnetic order, of which none was calculated, may be lower.", "r²SCAN can choose the wrong magnetic order, or give one to a crystal that really has none."], "caution": "Some of these results are doubtful; see the notes after them.", "structure": {"cell": {"a": 3.837, "c": 3.162}, "sites": [["Ca", "1a", 0, 0, 0], ["Cu", "1d", 0.5, 0.5, 0.5], ["O", "2e", 0, 0.5, 0.5]], "relaxed_in": "r²SCAN", "starting_structure": "a calculated one from the Materials Project"}, "values": {"barrier_eV": 1.42, "path_crosses_the_crystal": "along c", "hops_calculated_in_DFT": [{"between": "two Ca sites", "length_Å": 3.16, "direction": "along c", "saddle_above_the_lowest_form_eV": 1.42}], "neighbours_of_the_moving_ion": {"at_the_limiting_saddle": "4 O at 2.13 Å and 4 Cu at 2.77 Å", "nearest_other_atom_there": "O at 3.82 Å", "nearest_O_there_had_they_not_moved": "1.92 Å", "nearest_O_when_it_is_on_its_lattice_site": "8 at 2.49 Å"}, "size_correction_in_the_barrier_eV": -0.15, "by_the_learned_potential_alone": {"barrier_eV": 1.45, "energies_along_the_limiting_hop_without_size_correction_eV": [0.0, 0.42, 1.23, 1.6, 1.1, 0.35, 0.0], "limiting_hop_bows_by_Å": 0.0}}, "ground_state": {"method": "r²SCAN", "program": "dft", "energy_above_hull_meV_per_atom": 8, "magnetic_order": "antiferromagnetic"}, "notes_on_the_results": {"notes": ["For comparison, r²SCAN by the DFT code puts the limiting saddle 1.47 eV above the same form of the vacancy, with the same correction for the cell's size, where HSE06 has 1.42. r²SCAN's forces were already small for the saddle, which it left as the potential had relaxed it.", "The supercell's net moment is 0.0 μB with the vacancy at rest, and 0.0 at the saddle. Each was started from one pattern of spins, and other states of the spins or orbitals, which weren't searched, could shift the barrier.", "On the vacancy as r²SCAN had relaxed it, HSE06 found forces of 0.05 eV/Å (rms), for which the change from relaxing, under 0.02 eV, was only estimated. On the saddle as the potential had relaxed it, HSE06 found forces of 0.18 eV/Å (rms), and took 1 step, which moved atoms by up to 0.05 Å.", "Of 4 candidate hops, the potential has a finished band for 2. With no correction for the cell's size, it has the limiting hop's top at 1.60 eV. The lowest hop that this calculation left to the potential is one of 3.84 Å along a, with its top at 3.17 eV.", "HSE06's barrier was sought only for the easiest path. In the semilocal functional, the easiest path takes 1.47 eV, and joining hops into one network in all three directions takes 3.13 eV, by a calculation that rests partly on structures which only the potential relaxed.", "To the potential this lattice is squeezed, with a mean pressure of 4.3 GPa, which can shift its own values. PET-OMat takes no spins as input, and learned mostly from parallel ones.", "In the supercell the potential has 1.60 eV for the saddle that limits its own easiest path, and on the same structures, with no atom moved, a second potential, MACE-MPA-0, has 1.62 eV.", "The remaining notes are on the crystal's structure and ground state.", "Learned potentials relaxed some other structures of this formula and put them higher, and DFT didn't calculate them, so one may still be lower.", "Without a U, the gap in r²SCAN of a compound with moments on an open d shell can be several times too narrow."]}, "run_times": {"this_property": ["PBEsol+U single point, 2 runs (8 atoms, 3×3×3 k-mesh, spin-polarised): 4 s each on 4 vCPUs (AMD EPYC).", "PBEsol+U search for the lowest filling of the orbitals (8 atoms, 3×3×3 k-mesh, spin-polarised, light settings): 4 s on 4 vCPUs (AMD EPYC).", "HSE06 single point, 2 runs (8 atoms, 5×5×5 k-mesh, spin-polarised): 35 to 77 s each on 16 vCPUs (AMD EPYC).", "HSE06 single point, 4 runs (63 atoms, 2×2×2 k-mesh, spin-polarised, charged cell): 15 to 31 min each on 32 vCPUs (AMD EPYC), summing to 79 min.", "r²SCAN single point, 3 runs (spin-polarised): from 6 s (8 atoms, 5×5×5 k-mesh) to 66 s (63 atoms, 2×2×2 k-mesh, charged cell) on 4 vCPUs (AMD EPYC), summing to 2.3 min.", "r²SCAN single point (63 atoms, 2×2×2 k-mesh, spin-polarised, charged cell): 25 s on 16 vCPUs (AMD EPYC).", "The learned potential PET-OMat, relaxations and nudged elastic bands for a vacancy's hops, then single points of the smaller cell in MACE-MPA-0 (63 atoms, at least 2 paths, minima and saddles relaxed again with 255 atoms): 96 s on 16 vCPUs (AMD EPYC).", "The learned potential PET-OMat, finite-difference Hessian to precondition DFT's steps, 2 runs (63 atoms): 44 s each on 4 vCPUs (AMD EPYC).", "Together these used 43 vCPU-hours."]}}